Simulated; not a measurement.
{"material": "amorphous Ti₃₇Hf₃₂Al₃₁ oxide", "family": "amorphous high-κ oxides", "design": {"base": "Hf", "second": "Ti", "second_percent": 37, "third": "Al", "third_percent": 31, "fourth": null, "fourth_percent": 0, "nitrogen": 0}, "nominal_atomic_percent": {"Al": 10.9, "Hf": 11.25, "O": 64.85, "Ti": 13.01}, "method": "One cell of this glass, which learned potentials quenched from the melt and DFT then relaxed. One cell's values scatter about the glass's. Springs kept the hot anions from pairing. So fast a quench leaves more disorder than a real glass has, and the composition may really crystallise or unmix. VASP then calculated the cells in r²SCAN+rVV10 at one k-point, without spin. A cell counts as relaxed if no force is over 0.15 eV/Å. A learned potential proposes how the ions follow a strain or a field, and directions in which it slides are pinned. That can leave one cell's modulus a fifth too high. The moduli are Voigt's averages, an upper bound. Neighbours are counted within 1.32 times the cation's usual distance to its three nearest anions, and their means are over the cations. The mean bond length averages each kind of bond's median. The formation energy is from the elements' crystals and molecules, whose runs had their own cutoff and k-meshes, with no correction. The electrons' responses are plain r²SCAN's. The spectrum is of independent electrons on a finer mesh, with the empty bands raised by HSE06's shift. Tauc's line is fitted where α is 30,000 to 200,000 per cm, and no gap is given where it ends well below the cells' lowest transitions. The index is at 633 nm, from ε∞ in a finite field, with that spectrum's dispersion.", "check_against_measurements": {"summary": "Against measurements on dense films and bulk glasses of oxides and oxynitrides, this method's mean error, and its root-mean-square error in a change, were: density 1% low and 5% (45 cases); Young's modulus 18% low and 21% (29 cases); index 1% high and 3% (34 cases); dielectric constant κ 3% low and 37% (76 cases); Tauc gap 13% low and 23% (31 cases, and 1 with no value). Over amorphous materials of all sorts, they were 1% high and 2% for 50 bond lengths, and 1% high and 13% for 53 coordination numbers. No formation energy or thermal conductivity was compared.", "properties": {"density": {"bar": "met", "least_change_taken_as_resolved": "12%"}, "Young's modulus": {"bar": "missed, with an error in a change of 21% (23% among films), against a bar of 11% and 64% for predicting no change", "least_change_taken_as_resolved": "26%"}, "refractive index": {"bar": "missed, with an error in a change of 4.1% among films, against a bar of 3.5% and 19% for predicting no change", "least_change_taken_as_resolved": "7%"}, "dielectric constant κ": {"bar": "missed, with an error in a change of 37% (45% among films), against a bar of 15% and 90% for predicting no change", "least_change_taken_as_resolved": "57%"}, "Tauc gap": {"bar": "missed, with an error in a change of 23%, against a bar of 9% and 39% for predicting no change", "least_change_taken_as_resolved": "26%"}, "mean bond length": {"bar": "missed, with an error in a change of 2.7% among films, against a bar of 2% and 22% for predicting no change", "least_change_taken_as_resolved": "4%"}, "mean coordination number": {"bar": "missed, with an error in a change of 13% (15% among films), against a bar of 10% and 69% for predicting no change", "least_change_taken_as_resolved": "17%"}}}, "atoms_in_the_cell": {"Al": 10, "Hf": 11, "O": 63, "Ti": 13}, "density_g_per_cm3": 5.849, "youngs_modulus_gpa": 150.218, "mean_coordination": 5.765, "mean_bond_length_angstrom": 1.982, "formation_energy_ev_per_atom": -3.422, "static_dielectric_constant": 20.366, "refractive_index": 2.119, "tauc_gap_ev": 4.288, "bulk_modulus_gpa": 137.167, "shear_modulus_gpa": 57.01, "electronic_dielectric_constant": 4.313, "hse06_gap_between_levels_at_gamma_ev": 4.331, "failures": [], "structure_from_the_learned_potential": {"cubic_cell_side_angstrom": 10.337, "positions_angstrom": {"Al": [[2.998, 9.059, 8.359], [2.33, 6.765, 0.833], [3.284, 4.864, 6.804], [5.143, 8.152, 4.248], [8.983, 5.602, 8.154], [8.118, 3.433, 5.2], [4.165, 1.16, 9.697], [1.26, 3.743, 8.749], [7.972, 0.713, 0.081], [0.976, 6.738, 7.006]], "Hf": [[0.699, 0.978, 9.83], [7.819, 5.475, 0.657], [3.032, 10.034, 2.257], [9.176, 2.69, 2.09], [9.585, 1.204, 7.019], [9.972, 8.236, 9.088], [2.523, 3.429, 1.79], [5.258, 8.496, 0.519], [7.193, 0.649, 3.666], [7.694, 7.947, 6.171], [4.669, 2.95, 4.257]], "O": [[4.253, 4.706, 5.366], [4.076, 2.828, 0.082], [2.493, 3.756, 4.019], [1.08, 8.1, 5.705], [5.768, 1.847, 2.812], [7.843, 8.58, 8.144], [5.936, 1.393, 5.235], [7.445, 5.99, 2.925], [1.481, 0.085, 4.595], [6.554, 2.078, 10.112], [0.849, 7.695, 0.395], [1.984, 5.68, 6.063], [8.983, 9.894, 5.825], [0.733, 2.542, 2.767], [1.355, 0.165, 1.259], [9.211, 7.525, 2.014], [9.552, 4.771, 1.808], [8.216, 4.265, 9.187], [7.576, 5.868, 6.989], [9.435, 9.843, 3.123], [6.908, 7.298, 0.764], [4.509, 3.935, 2.413], [7.391, 3.673, 1.712], [0.126, 10.113, 8.217], [4.135, 9.704, 4.146], [3.17, 5.693, 10.017], [7.867, 0.922, 1.847], [0.408, 5.156, 8.108], [6.461, 3.98, 5.029], [1.676, 7.843, 8.283], [0.354, 2.18, 5.596], [9.197, 4.663, 4.669], [5.481, 8.055, 2.518], [0.421, 2.288, 8.241], [8.277, 2.803, 6.833], [8.961, 7.548, 4.572], [3.431, 1.829, 5.549], [5.816, 3.718, 7.792], [4.694, 8.691, 8.899], [4.425, 0.142, 0.844], [8.944, 6.564, 9.66], [6.059, 9.433, 6.531], [2.647, 0.326, 9.161], [9.362, 1.941, 0.231], [2.365, 5.488, 2.092], [8.453, 2.147, 4.038], [1.477, 8.63, 2.999], [7.894, 0.899, 8.417], [5.845, 4.834, 0.084], [3.119, 1.666, 2.826], [3.325, 8.188, 1.091], [9.479, 9.725, 0.142], [5.029, 0.954, 8.084], [9.618, 7.188, 7.251], [5.982, 6.988, 5.406], [1.464, 3.049, 0.074], [6.907, 8.996, 4.157], [3.31, 9.473, 6.643], [4.552, 5.786, 7.672], [3.487, 7.296, 4.41], [6.698, 9.79, 10.22], [0.825, 6.227, 3.867], [2.903, 3.782, 8.096]], "Ti": [[4.41, 4.652, 9.287], [5.755, 3.02, 1.308], [2.543, 8.916, 5.045], [5.925, 5.293, 6.321], [2.461, 5.694, 4.093], [0.146, 8.924, 1.733], [4.662, 0.577, 6.267], [7.206, 2.879, 8.504], [1.623, 2.011, 4.409], [6.479, 9.764, 8.328], [10.1, 9.092, 4.613], [9.45, 5.842, 3.394], [7.43, 7.707, 2.635]]}}, "structure_relaxed_by_dft": {"cubic_cell_side_angstrom": 10.313, "positions_angstrom": {"Al": [[2.972, 9.043, 8.341], [2.302, 6.751, 0.812], [3.252, 4.846, 6.774], [5.15, 8.147, 4.258], [8.963, 5.582, 8.144], [8.116, 3.438, 5.188], [4.158, 1.163, 9.657], [1.258, 3.736, 8.736], [7.953, 0.694, 0.085], [0.976, 6.733, 6.997]], "Hf": [[0.703, 0.982, 9.814], [7.767, 5.426, 0.628], [3.035, 10.018, 2.269], [9.162, 2.682, 2.086], [9.563, 1.198, 7.013], [9.93, 8.214, 9.083], [2.54, 3.426, 1.772], [5.207, 8.488, 0.487], [7.234, 0.616, 3.689], [7.686, 7.908, 6.172], [4.692, 2.949, 4.245]], "O": [[4.245, 4.705, 5.352], [4.055, 2.816, 0.093], [2.515, 3.764, 3.998], [1.087, 8.115, 5.727], [5.778, 1.811, 2.829], [7.838, 8.568, 8.132], [5.956, 1.378, 5.228], [7.405, 5.967, 2.917], [1.549, 0.099, 4.51], [6.525, 2.053, 10.081], [0.802, 7.656, 0.422], [1.955, 5.668, 6.031], [8.927, 9.891, 5.802], [0.748, 2.565, 2.751], [1.365, 0.17, 1.271], [9.156, 7.553, 2.074], [9.509, 4.771, 1.807], [8.199, 4.23, 9.155], [7.551, 5.853, 6.995], [9.459, 9.871, 3.15], [6.839, 7.252, 0.743], [4.536, 3.919, 2.404], [7.371, 3.639, 1.696], [0.12, 10.087, 8.209], [4.173, 9.713, 4.21], [3.132, 5.656, 9.987], [7.843, 0.892, 1.85], [0.411, 5.151, 8.107], [6.46, 3.979, 5.012], [1.666, 7.821, 8.289], [0.362, 2.13, 5.571], [9.187, 4.683, 4.683], [5.4, 8.104, 2.5], [0.415, 2.289, 8.219], [8.248, 2.782, 6.807], [8.999, 7.518, 4.634], [3.445, 1.839, 5.527], [5.787, 3.701, 7.759], [4.664, 8.656, 8.854], [4.412, 0.156, 0.834], [8.889, 6.543, 9.649], [6.044, 9.38, 6.511], [2.636, 0.33, 9.146], [9.328, 1.937, 0.228], [2.392, 5.487, 2.083], [8.447, 2.167, 4.018], [1.499, 8.593, 2.977], [7.88, 0.889, 8.404], [5.829, 4.817, 0.046], [3.133, 1.677, 2.814], [3.271, 8.195, 1.037], [9.444, 9.703, 0.164], [5.021, 0.949, 8.054], [9.591, 7.167, 7.245], [5.968, 6.96, 5.395], [1.449, 3.039, 0.077], [6.923, 8.923, 4.129], [3.276, 9.482, 6.642], [4.518, 5.771, 7.647], [3.491, 7.3, 4.401], [6.675, 9.752, 10.185], [0.828, 6.232, 3.818], [2.894, 3.751, 8.06]], "Ti": [[4.393, 4.629, 9.25], [5.746, 2.939, 1.327], [2.549, 8.915, 5.03], [5.902, 5.282, 6.307], [2.471, 5.693, 4.065], [0.145, 8.926, 1.748], [4.65, 0.566, 6.219], [7.176, 2.854, 8.471], [1.643, 2.022, 4.385], [6.463, 9.74, 8.294], [10.071, 9.054, 4.634], [9.426, 5.85, 3.39], [7.339, 7.664, 2.55]]}}, "run_times": ["melt and quench on the learned potential PET-MAD-S 1.6 (with VASP's single points, to correct its pressure), 6 runs (97 to 102 atoms): 3,248 to 3,753 s each on 4 vCPUs (Intel Xeon).", "r²SCAN+rVV10 relaxation in VASP, 6 runs (97 to 102 atoms): 338 to 1,537 s each on 16 vCPUs (AMD EPYC, Intel Xeon).", "r²SCAN response to a field in VASP, 4 runs (97 to 102 atoms): 1,204 to 1,875 s each on 16 vCPUs (AMD EPYC, Intel Xeon).", "r²SCAN+rVV10 force constants in VASP, 4 runs (97 to 102 atoms): 550 to 913 s each on 16 vCPUs (AMD EPYC).", "r²SCAN+rVV10 elastic constants in VASP, 6 runs (97 to 102 atoms): 938 to 2,250 s each on 16 vCPUs (AMD EPYC, Intel Xeon).", "HSE06 levels in VASP, 4 runs (97 to 102 atoms): 154 to 289 s each on 16 vCPUs (AMD EPYC, Intel Xeon).", "r²SCAN optical spectrum in VASP, 4 runs (97 to 102 atoms): 454 to 847 s each on 16 vCPUs (AMD EPYC, Intel Xeon)."]}